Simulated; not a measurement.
{"formula": "Ti4CO5", "space_group": "C2/m", "property": "magnetic ground state among collinear orders", "method": {"name": "r²SCAN+U (U = 1.4 eV on Ti)", "program": "dft", "known_error": "On oxides and halides with a U in our tests, it told rightly whether a magnet has a net moment or is an antiferromagnet in 158 of 184, missed measured ordered moments by 0.3 μB on average, and gave an order to 10 of 11 that really have none. Its competing phases and elements may have used one too. Put on one zero, their energies agreed within 0.13 meV per atom in nine of ten, but about one magnetic run in fifty ended in another state."}, "notes": ["This is the lowest state found from seven collinear starts."], "caution": "Some of these results are doubtful; see the notes after them.", "values": {"magnetic_order": "none", "kind_of_order_is_decided_in_this_method": true, "net_moment_μB_per_formula_unit": 0.0}, "structure": {"cell": {"a": 12.669, "b": 2.996, "c": 5.975, "beta": 105.33}, "sites": [["Ti", "4i", 0.17, 0, 0.119], ["Ti", "4i", 0.4956, 0, 0.2541], ["C", "2a", 0, 0, 0], ["O", "2c", 0, 0, 0.5], ["O", "4i", 0.3327, 0, 0.1271], ["O", "4i", 0.3377, 0, 0.6876]], "relaxed_in": "r²SCAN+U (U = 1.4 eV on Ti)", "starting_structure": "a calculated one from the Alexandria database"}, "ground_state": {"method": "r²SCAN+U", "program": "dft", "energy_above_hull_meV_per_atom": 53}, "notes_on_the_results": {"notes": ["The crystal comes out as a metal with its U, which suits insulators: a U favours moments, and an order of charges or orbitals that would open a gap can be missed."]}}